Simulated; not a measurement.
{"formula": "Sc2RuSi2", "space_group": "P4/mbm", "property": "plasma frequency and Fermi velocity", "method": {"name": "r²SCAN", "program": "The DFT code and BoltzTraP2 26.3.1", "known_error": "In our tests on 28 metals, its plasma frequencies missed the measured ones by 13% in the median and were mostly too high, most of all in the magnets Fe and FeSn, at 1.7 and 2.6 times the measured."}, "notes": ["BoltzTraP2 interpolated the bands from 309 irreducible k-points. The sums over the Fermi surface are at 300 K, without spin–orbit coupling. The plasma frequency is Drude's, unscreened. All electrons are taken to have one mean free path λ, which isn't calculated. Correlations that make electrons heavier are left out."], "caution": "The crystal's structure or ground state is in some doubt; see the notes after the results.", "structure": {"cell": {"a": 6.411, "c": 4.012}, "sites": [["Sc", "4g", 0.1734, 0.6734, 0], ["Ru", "2b", 0, 0, 0.5], ["Si", "4h", 0.3676, 0.8676, 0.5]], "relaxed_in": "r²SCAN", "starting_structure": "a calculated one from the Alexandria database"}, "values": {"plasma_frequency_eV": 3.47, "rms_fermi_velocity_1e5_m_per_s": 4.12, "resistivity_times_mean_free_path_1e-16_ohm_m2": 17.6, "lowest_plasma_frequency_eV": 2.55, "highest_plasma_frequency_eV": 4.81, "resistivity_times_mean_free_path_along_best_axis_1e-16_ohm_m2": 10.1, "resistivity_times_mean_free_path_along_worst_axis_1e-16_ohm_m2": 28.0}, "ground_state": {"method": "r²SCAN", "program": "dft", "energy_above_hull_meV_per_atom": 31, "magnetic_order": "none"}, "notes_on_the_results": {"notes": ["The plasma frequency is 2.55 eV in the ab plane and 4.81 along c, with a root mean square of 3.47. On their own k-mesh, these sums have 0.45 states per eV and atom at the Fermi level.", "The resistivity times λ is 28.0 × 10⁻¹⁶ Ω m² in the ab plane and 10.1 along c, with a harmonic mean of 17.6.", "The remaining notes are on the crystal's structure and ground state.", "Another structure of this formula, one from the Materials Project in space group C2/m, lies 29 meV per atom below the crystal."]}, "run_times": {"this_property": ["r²SCAN single point with band energies (10 atoms, 252 k-points, bands at 54 k-points): 13 s on 4 vCPUs (AMD EPYC).", "r²SCAN single point with band energies, 4 runs (10 atoms, 252 k-points): from 7 s (bands at 135 k-points) to 11 s (bands at 320 k-points) on 16 vCPUs, summing to 34 s.", "BoltzTraP2, band interpolation and Boltzmann transport, 3 runs (10 atoms, 8 bands): from 3 s (54 irreducible k-points) to 5 s (309 irreducible k-points) on 4 vCPUs (AMD EPYC), summing to 12 s.", "Together these used 11 vCPU-minutes."]}}